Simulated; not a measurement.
{"material": "KAu4Sn2", "space_group": "I-4c2 (120)", "method": "Plane-wave PAW DFT in our DFT code, on a perfect, fully ordered crystal, which may really be disordered, or stable only at another pressure or temperature. The main method, r²SCAN, relaxed it at 0 K within its space group, and searched its primitive cell for a lower electronic or magnetic state. Its Fermi surface is in r²SCAN, PBEsol, LAK (the meta-GGA of Lebeda, Aschebrock and Kümmel), HSE06 and r²SCAN with spin–orbit coupling, all from that structure and any moments, with no further search. Spin–orbit coupling is left out unless it's named. The interpolated bands were cut into sheets at a row of energies, for a thermal mean at 295 K, and Chambers's formula was summed over the electrons' semiclassical orbits on them, without magnetic breakdown. Except in any section on phonons, the scattering isn't calculated. Every state is assumed to have either the same mean free path λ or the same relaxation time, whose size then cancels from the weak-field Hall coefficient. In r²SCAN, PBEsol, LAK, HSE06 and r²SCAN with spin–orbit coupling the sheets are the program's coarser ones, since the run with the usual ones failed. The Hall tensors for assumed scattering in r²SCAN, PBEsol, LAK, HSE06 and r²SCAN with spin–orbit coupling, at 295 K, and any bands' parts of them, come instead from further runs, in which our own code summed the weak-field limit of Chambers's formula over the sheets' triangles, with no orbits. Those sheets were cut at the usual accuracy, though in r²SCAN, PBEsol, LAK, HSE06 and r²SCAN with spin–orbit coupling without the program's optional refinement.", "definitions": "The Hall tensor R is that of E = (R B) × J, and is negative for electrons. Its mean is a third of its trace. The Hall density is 1/|eR|, from that mean, and counts the carriers only for a single round pocket. ρλ is the resistivity times an equal path, and its mean is that of the mean conductivity. The Hall mobility is the size of the mean R over the mean resistivity, so in an anisotropic metal it mixes directions. It's left out where the anisotropy is extreme, or puts it above the mobility for every choice of axes. The ballistic conductance is per area of the named plane. x lies along a, y in the plane of a and b, and z at right angles to both.", "tests": "Our tests, as shares of a Hall tensor's largest component (or of 0.5e-10 m³/C, if that is more), for assumed scattering: in the main method, finer meshes and sheets moved about 4,000 metals' tensors at 0 K by a median 0.3%, about one in 100 by over 10%, and the worst by 56%. Our own sum over the triangles stands in for the orbits where the usual sheets failed, where ρλ differs over tenfold between directions, or where the tensors at 0 and 295 K lie very far apart. In PBEsol, VASP with BoltzTraP2 repeated 131 cells of up to 8 atoms within a median 2.5% for equal paths and 5% for equal times, though a tenth were over about 20% off, and the worst 73%. The finer settings moved the mean transverse magnetoresistance at 100 T nm by a median 0.3% of itself and up to 20%, where it's over 0.001%. HSE06's k-mesh is twice as coarse as the others', and neither it nor the phonons' meshes were tested.", "lab_check": "Our Hall coefficients missed their lab check, which was fixed beforehand for equal paths. In 15 nonmagnetic compounds at room temperature, two of them silicides and none an aluminide, the main method's differed from the measured ones by a median 59%, with one sign wrong, and 5 of 14 elements' signs were wrong too. For equal times the compounds' differed by 57%, with no sign wrong. With the phonons' own scattering they differed by 39%, with no sign wrong, in the 14 that gave a value. Most of the measurements are of films or were read off figures, and three doubtful ones were left out. Other studies of three of our worst misses, which we looked for only afterwards, differ from those used by up to tenfold and lie nearer to ours, so these figures may overstate our errors up to twofold.", "doubts": ["Some of these results are doubtful; see the notes after them."], "with_the_phonons'_scattering": "Its phonons weren't calculated, so its stability is unchecked too.", "Hall_coefficient_at_295_K_for_assumed_scattering_1e-10_m3_C": {"r²SCAN": {"equal_mean_free_paths": {"field along a": -3.51, "field along c": 9.85, "mean": 0.945}, "equal_relaxation_times": {"field along a": -4.24, "field along c": 11.5, "mean": 1.0}}, "PBEsol": {"equal_mean_free_paths": {"field along a": -3.63, "field along c": 9.99, "mean": 0.909}, "equal_relaxation_times": {"field along a": -4.85, "field along c": 11.6, "mean": 0.643}}, "LAK": {"equal_mean_free_paths": {"field along a": -3.55, "field along c": 9.69, "mean": 0.865}, "equal_relaxation_times": {"field along a": -3.63, "field along c": 11.3, "mean": 1.34}}, "HSE06": {"equal_mean_free_paths": {"field along a": -3.33, "field along c": 9.31, "mean": 0.886}, "equal_relaxation_times": {"field along a": -2.97, "field along c": 10.4, "mean": 1.48}}, "r²SCAN with spin–orbit coupling": {"equal_mean_free_paths": {"field along a": -3.67, "field along c": 9.42, "mean": 0.692}, "equal_relaxation_times": {"field along a": -3.19, "field along c": 11.1, "mean": 1.57}}}, "its_mean_for_equal_paths": {"sign": "All 5 methods with a value have it positive, though they share that assumption.", "range_across_methods_1e-10_m3_C": 0.253, "as_percent_of_their_mean_size": 29.0}, "by_band_in_r²SCAN_for_equal_paths": {"about": "The bands near the Fermi level, upwards in energy, but for those with next to no part. Two that a screw axis sticks together on a face of the zone count as one.", "bands": [{"percent_of_the_conductivity": 0.0, "part_of_the_mean_Hall_coefficient_1e-10_m3_C": 0.007}, {"percent_of_the_conductivity": 2.9, "part_of_the_mean_Hall_coefficient_1e-10_m3_C": 1.94}, {"percent_of_the_conductivity": 45.1, "part_of_the_mean_Hall_coefficient_1e-10_m3_C": 4.56}, {"percent_of_the_conductivity": 36.9, "part_of_the_mean_Hall_coefficient_1e-10_m3_C": -2.02}, {"percent_of_the_conductivity": 15.0, "part_of_the_mean_Hall_coefficient_1e-10_m3_C": -3.54}]}, "magnetoresistance": {"about": "The rise of the resistivity in a field, in % and to no finer than 0.001, for equal paths. It depends only on the field times the path. A mean is over fields and currents along x, y and z. These values have no lab check.", "transverse_mean": {"r²SCAN": {"100 T nm": 4.9, "1000 T nm": 86.0}, "PBEsol": {"100 T nm": 5.1, "1000 T nm": 87.0}, "LAK": {"100 T nm": 4.7, "1000 T nm": 84.0}, "HSE06": {"100 T nm": 5.0, "1000 T nm": 86.0}, "r²SCAN with spin–orbit coupling": {"100 T nm": 4.7, "1000 T nm": 84.0}}, "longitudinal_mean": {"r²SCAN": {"100 T nm": 1.8, "1000 T nm": 25.0}, "PBEsol": {"100 T nm": 2.0, "1000 T nm": 26.0}, "LAK": {"100 T nm": 1.7, "1000 T nm": 24.0}, "HSE06": {"100 T nm": 1.7, "1000 T nm": 24.0}, "r²SCAN with spin–orbit coupling": {"100 T nm": 1.6, "1000 T nm": 23.0}}, "in_r²SCAN_at_100_T_nm": {"field along x": {"current along x": 2.4, "current along y": 6.5, "current along z": 5.4}, "field along y": {"current along x": 6.5, "current along y": 2.4, "current along z": 5.5}, "field along z": {"current along x": 2.8, "current along y": 2.8, "current along z": 0.49}}}, "Fermi_surface": {"r²SCAN": {"rho_lambda_1e-16_ohm_m2": {"along a": 22.9, "along c": 13.2, "mean": 18.4}, "mean_speed_1e5_m_s": 8.36, "ballistic_conductance_1e15_S_m2": {"(001)": 0.489, "(100)": 0.34, "(110)": 0.346, "(101)": 0.446, "(111)": 0.423}}, "PBEsol": {"rho_lambda_1e-16_ohm_m2": {"along a": 22.9, "along c": 13.2, "mean": 18.4}, "mean_speed_1e5_m_s": 7.78, "ballistic_conductance_1e15_S_m2": {"(001)": 0.488, "(100)": 0.343, "(110)": 0.348, "(101)": 0.446, "(111)": 0.423}}, "LAK": {"rho_lambda_1e-16_ohm_m2": {"along a": 23.2, "along c": 13.3, "mean": 18.6}, "mean_speed_1e5_m_s": 8.57, "ballistic_conductance_1e15_S_m2": {"(001)": 0.486, "(100)": 0.336, "(110)": 0.341, "(101)": 0.442, "(111)": 0.419}}, "HSE06": {"rho_lambda_1e-16_ohm_m2": {"along a": 22.1, "along c": 13.7, "mean": 18.3}, "mean_speed_1e5_m_s": 9.42, "ballistic_conductance_1e15_S_m2": {"(001)": 0.479, "(100)": 0.35, "(110)": 0.352, "(101)": 0.445, "(111)": 0.424}}, "r²SCAN with spin–orbit coupling": {"rho_lambda_1e-16_ohm_m2": {"along a": 23.4, "along c": 13.9, "mean": 19.1}, "mean_speed_1e5_m_s": 8.02, "ballistic_conductance_1e15_S_m2": {"(001)": 0.467, "(100)": 0.331, "(110)": 0.335, "(101)": 0.43, "(111)": 0.409}}}, "at_0_K": {"Hall_coefficient_1e-10_m3_C": {"r²SCAN": {"equal_mean_free_paths": {"field along a": -3.98, "field along c": 9.82, "mean": 0.62}, "equal_relaxation_times": {"field along a": -4.54, "field along c": 11.4, "mean": 0.774}}}, "largest_change_of_a_component_with_finer_meshes_and_sheets_in_r²SCAN": {"equal_mean_free_paths": {"1e-10_m3_C": 0.007, "percent_of_the_largest_component": 0.1}, "equal_relaxation_times": {"1e-10_m3_C": 0.009, "percent_of_the_largest_component": 0.1}}}, "copper_calculated_likewise": {"Hall_coefficient_at_295_K_1e-10_m3_C": {"with_the_phonons'_scattering": {"r²SCAN": -0.399, "PBEsol": -0.389, "RPBE": -0.477}, "equal_mean_free_paths": {"r²SCAN": -0.357, "PBEsol": -0.358, "LAK": -0.35, "HSE06": -0.375}, "equal_relaxation_times": {"r²SCAN": -0.452, "PBEsol": -0.453, "LAK": -0.444, "HSE06": -0.472}}, "transverse_magnetoresistance_at_100_T_nm_percent": {"r²SCAN": 0.027, "PBEsol": 0.027, "LAK": 0.027, "HSE06": 0.028}}, "structure_in_r²SCAN": {"conventional_cell": {"lengths_A": [8.9665, 8.9665, 8.2292], "angles_deg": [90.0, 90.0, 90.0]}, "primitive_vectors_A": [[-4.4832, 4.4832, 4.1146], [4.4832, -4.4832, 4.1146], [4.4832, 4.4832, -4.1146]], "fractional_sites": [["K", 0.25, 0.25, 0.0], ["K", 0.75, 0.75, 0.0], ["Au", 0.5074, 0.3091, 0.4845], ["Au", 0.8246, 0.0229, 0.5155], ["Au", 0.6909, 0.1754, 0.1983], ["Au", 0.9771, 0.4926, 0.8017], ["Au", 0.3246, 0.8091, 0.8017], ["Au", 0.0074, 0.5229, 0.1983], ["Au", 0.4771, 0.6754, 0.4845], ["Au", 0.1909, 0.9926, 0.5155], ["Sn", 0.6434, 0.1434, 0.7868], ["Sn", 0.3566, 0.8566, 0.2132], ["Sn", 0.8566, 0.6434, 0.5], ["Sn", 0.1434, 0.3566, 0.5]]}, "notes_on_the_results": {"doubts": ["In HSE06 the program warned of a possible lower state, with a gap or unpaired spins, though true metals can get that warning too. None was searched for.", "In r²SCAN its bands' parts of the mean Hall coefficient for equal paths nearly cancel, so unequal scattering could change even its sign."]}, "run_times": ["relaxation of the crystal in our DFT code, with no result as it ran out of memory: 470 s on 32 vCPUs (AMD EPYC).", "r²SCAN relaxation of the crystal, with a search for lower electronic states, in our DFT code (14 atoms): 1,387 s on 60 vCPUs (Intel Xeon).", "r²SCAN Fermi sheets at 295 K, with their orbits in a magnetic field, in our DFT code, in which at least one calculation stopped for want of memory: 311 s on 16 vCPUs (Intel Xeon).", "r²SCAN Fermi sheets at 295 K, with their orbits in a magnetic field, in our DFT code (14 atoms): 186 s on 16 vCPUs (AMD EPYC).", "r²SCAN Fermi sheets at 0 K, with their orbits in a magnetic field, in our DFT code, 2 runs (14 atoms): 74 to 271 s each on 16 vCPUs (AMD EPYC, AMD EPYC 9755).", "PBEsol Fermi sheets at 295 K, with their orbits in a magnetic field, in our DFT code, in which at least one calculation stopped for want of memory: 159 s on 16 vCPUs (AMD EPYC 9755).", "PBEsol Fermi sheets at 295 K, with their orbits in a magnetic field, in our DFT code (14 atoms): 193 s on 16 vCPUs (AMD EPYC 9755).", "LAK Fermi sheets at 295 K, with their orbits in a magnetic field, in our DFT code, in which at least one calculation stopped for want of memory: 280 s on 16 vCPUs (Intel Xeon).", "LAK Fermi sheets at 295 K, with their orbits in a magnetic field, in our DFT code (14 atoms): 113 s on 16 vCPUs (AMD EPYC).", "HSE06 Fermi sheets at 295 K, with their orbits in a magnetic field, in our DFT code, in which at least one calculation stopped for want of memory: 255 s on 16 vCPUs (AMD EPYC).", "HSE06 Fermi sheets at 295 K, with their orbits in a magnetic field, in our DFT code (14 atoms): 381 s on 16 vCPUs (AMD EPYC 9755).", "r²SCAN with spin–orbit coupling Fermi sheets at 295 K, with their orbits in a magnetic field, in our DFT code, in which at least one calculation stopped for want of memory, 2 runs: 404 to 524 s each on 16 vCPUs (AMD EPYC, Intel Xeon).", "r²SCAN with spin–orbit coupling Fermi sheets at 295 K, with their orbits in a magnetic field, in our DFT code (14 atoms): 665 s on 32 vCPUs (AMD EPYC 9755).", "r²SCAN Fermi sheets at 295 K, for the sum over their triangles, in our DFT code (14 atoms): 72 s on 16 vCPUs (AMD EPYC).", "PBEsol Fermi sheets at 295 K, for the sum over their triangles, in our DFT code (14 atoms): 182 s on 16 vCPUs (AMD EPYC).", "LAK Fermi sheets at 295 K, for the sum over their triangles, in our DFT code (14 atoms): 176 s on 16 vCPUs (Intel Xeon).", "HSE06 Fermi sheets at 295 K, for the sum over their triangles, in our DFT code (14 atoms): 263 s on 16 vCPUs (AMD EPYC).", "r²SCAN with spin–orbit coupling Fermi sheets at 295 K, for the sum over their triangles, in our DFT code, in which at least one calculation stopped for want of memory: 343 s on 16 vCPUs (AMD EPYC).", "r²SCAN with spin–orbit coupling Fermi sheets at 295 K, for the sum over their triangles, in our DFT code, in which at least one calculation stopped for want of memory: 204 s on 32 vCPUs (AMD EPYC).", "r²SCAN with spin–orbit coupling Fermi sheets at 295 K, for the sum over their triangles, in our DFT code (14 atoms): 289 s on 32 vCPUs (AMD EPYC)."]}